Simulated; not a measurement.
{"formula": "Mg2Ge", "space_group": "Fm-3m", "property": "point defect", "of": {"defect": "Co on Mg's site"}, "method": {"name": "HSE06 supercell at one k-point, with the atoms held where r²SCAN left them after a search in PBEsol, and corrected for its size", "program": "VASP 6.6.1, with our DFT code for the band gap and the permittivities, our DFT code for the step to the valence-band top, and pydefect 0.10.1 for the correction", "known_error": "Twelve levels of V to Ni in five semiconductors, none an oxide or halide, lay 0.2 eV too near the valence band on average and up to 0.75. Any check of this hybrid's levels against measurement, here or in the notes, used r²SCAN's step from the supercell's highest filled level to the valence-band top. None was repeated with the hybrid's own step, which is used here. That step is calculated in our DFT code, and is taken to be the same in VASP."}, "notes": ["Where Co has a partly filled d or f shell, its levels are less sure, since its structures and spins are r²SCAN's, and a hybrid too can misplace such a shell.", "Only the nearest neighbours are listed, so longer bonds may be left out."], "caution": "The crystal's structure or ground state is in some doubt; see the notes after the results.", "values": {"host_band_gap_eV": 0.51, "stable_charges": [0, -1], "transition_levels": [{"charges": "0/-1", "above_valence_band_eV": 0.33, "below_conduction_band_eV": 0.18}]}, "structure": {"cell": {"a": 6.367}, "sites": [["Mg", "8c", 0.25, 0.25, 0.25], ["Ge", "4a", 0, 0, 0]], "relaxed_in": "r²SCAN", "starting_structure": "a measured one from the Crystallography Open Database"}, "ground_state": {"method": "r²SCAN", "program": "our DFT code", "energy_above_hull_meV_per_atom": 0, "magnetic_order": "none"}, "notes_on_the_results": {"notes": ["Charges from +3 to −3 were calculated, in a supercell of 48 atoms whose images lie 11.0 Å apart. There, at one mean-value k-point, away from Γ, VASP relaxed 34 defect structures with PBEsol, and then, with r²SCAN, the best at each charge that the defect held. A relaxation stops, often at its first step in the second functional, once it is predicted to gain under 4 meV more in the first or 8 meV in the second, and that gain is counted. One that runs out of steps may have up to 50 meV left. The size correction (after Kumagai and Oba) uses a static permittivity of 19.6.", "VASP then ran HSE06 on three of the defect's structures and on the perfect cell, with the atoms held. Those are the states that were stable in r²SCAN or might become so, and the hybrid hasn't tested any other charge. The valence-band top is the perfect cell's highest level, moved by HSE06's own step from its k-point to the true top, and the gap of 0.5 eV is HSE06's by our DFT code. The step from the perfect cell's highest filled level to the valence-band top is 0.52 eV, by two HSE06 runs in our DFT code on r²SCAN's structures: the perfect supercell at its one k-point, and the crystal's own cell on a k-mesh. Having only one k-point shifts that level, usually downwards through the exact exchange, and counting the step from it cancels that error.", "As the Fermi level rises through the gap, the defect's charge goes from 0 to −1. (0/−1) lies 0.33 eV above the valence-band top and 0.18 eV below the conduction-band bottom. No positive state was found to be stable in the gap.", "Counting from the valence-band top, the study from r²SCAN's energies, in the same gap, has (0/−1) at 0.22 eV.", "At a charge of 0, with three unpaired electrons and 94% of the atoms' spin on one Co, it has 4 Ge at 2.68 Å and 6 Mg at 3.11 to 3.14 Å, where Mg had 4 Ge at 2.76 Å and 6 Mg at 3.18 Å. At a charge of −1, with two unpaired electrons and 98% of the atoms' spin on one Co, it has 4 Ge at 2.65 to 2.80 Å and 6 Mg at 3.06 to 3.09 Å, where Mg had 4 Ge at 2.76 Å and 6 Mg at 3.18 Å.", "The remaining notes are on the crystal's structure and ground state.", "In r²SCAN, a gap as narrow as this crystal's is often half the real one, or less."]}, "run_times": {"this_property": ["Our DFT code, r²SCAN single point (3 atoms, 5×5×5 k-mesh): 3 s on 4 vCPUs (Intel Xeon).", "Our DFT code, HSE06 single point with band energies (3 atoms, 6×6×6 k-mesh, bands at 1 k-point): 9 s on 16 vCPUs (Intel Xeon).", "Our DFT code, r²SCAN single point with band energies (3 atoms, 7×7×7 k-mesh, bands at 4 k-points): 4 s on 4 vCPUs (Intel Xeon).", "Our DFT code, r²SCAN DFPT Γ-point phonons, permittivity and Born charges with their ground state (3 atoms, 6×6×6 k-mesh, 9×9×9 k-mesh for the density and further k-points of its own for the field's response): 27 s on 4 vCPUs (Intel Xeon).", "pydefect, finite-size charge corrections, 40 runs: 1 to 3 s each on 4 vCPUs (AMD EPYC), summing to 74 s.", "Our DFT code, HSE06 single point of the perfect supercell for the step to the valence-band top (48 atoms, 1 k-point): 12 s on 16 vCPUs (Intel Xeon).", "Our DFT code, HSE06 single point with band edges for the step to the valence-band top (3 atoms, 392 k-points): 8 s on 16 vCPUs (Intel Xeon).", "Its runs, timed or not, include those on the perfect crystal, and the semilocal search for the defect's structures."]}}